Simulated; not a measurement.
{"material": "amorphous La₂Si₂O₇", "defect": "B in place of Si", "method": "These results are calculated by density functional theory, in the hybrid HSE06 unless a key names another functional. The film is modelled by 6 periodic cells, with no surface, which were chosen from 8 for a low energy, a wide gap and few dangling bonds. First the learned potential PET-MAD-S 1.6 quenched them from the melt at about 70 K/ps, with springs to keep hot anions from pairing. r²SCAN then aged each by keeping whichever of over 100 local disturbances lowered it, and r²SCAN+rVV10 relaxed it to zero stress. Plain r²SCAN then relaxed its atoms once more. Each site is a random Si atom of a cell. The film only relaxes about the defect, and isn't melted or annealed with it, so an impurity that was there during growth may be bonded otherwise. Our plane-wave PAW DFT code relaxed each charge at fixed volume and spin, first in r²SCAN (500 eV) from distorted starts and from the neighbouring charges' structures, and then in HSE06 (450 eV) from the best of those, at Γ. Spin–orbit coupling and zero-point motion are left out. Charged cells have Kumagai and Oba's correction, and vertical levels that of Gake et al., both in our own code, with the film's dielectric constants from perturbation theory in r²SCAN, at Γ in one to three of its cells.", "known_error": "In our tests, mostly on vacancies, H and main-group guests in oxides and nitrides, a site's thermodynamic level in HSE06 moved by 0.05 eV in VASP at the same structures (root mean square), by 0.2 in a cell four times as large, and by 0.2 with 60% more starts, which moved a mean of six sites by 0.1. Most hardly moved, and a few by 1 eV or more. Those starts moved HSE06's vertical levels by 0.4 eV, and formation energies in both HSE06 and r²SCAN by 0.2, apart from two sites in Si₃N₄. Where we compared them, HSE06's gaps of such cells lay from about 1.5 eV under measured ones (SiO₂ and AlN) to about 1 over (Nb₂O₅), so whether a level near an edge is in a real film's gap isn't settled.", "check_against_measurements": "In HSE06, eleven vertical levels in amorphous oxides were 0.9 eV from measured absorption, photoemission and detrapping energies (root mean square), which misses our bar of 0.6, though an absorption also has the attraction that these leave out. The error in a change was 1.2 eV, against 2.1 for predicting none. HSE06's thermodynamic levels in two silicate glasses failed against redox potentials in melts: under 80% of pairs were in order, and changes were worse than predicting none. A melt compensates each charge and these cells don't, and the errors follow the defect's charge, by about 1 eV for each unit.", "definitions": "A level is the Fermi level at which two relaxed charges are equal in energy, whatever barrier lies between them. A vertical level keeps the atoms of its first charge, and has no attraction between electron and hole. Each method's edges are its own highest filled and lowest empty levels of the same cell with nothing added. They can be tail states, and they and the film's own traps can lie on the miscoordinated atoms that a fast quench leaves. U is the level at which a charge gains an electron less that at which it loses one. It is given only at sites where every carrier is on or beside the defect, and the spin on the B changes in both steps with no bond between anions made or broken, so its mean needn't be the difference of the mean levels. A carrier counts as spread if under about half of it lies in a sphere of 15 atoms' volume. So small a cell can't hold a shallow, hydrogen-like state. A state with no unpaired electron is spin-restricted. Each method has its own state of each charge, which is the lowest that it found, except that one with a spread carrier has to be 0.7 eV lower to count, and one with a carrier trapped elsewhere 0.5 eV. Charges that weren't tried can be lower, as the film itself can trap further carriers. A bond is any contact within 0.45 Å of the covalent radii's sum that no third atom bridges at over 80°. Formation energies have the Fermi level at the method's own valence edge, and exchange atoms with α-rhombohedral B and Si. They leave out what the glass itself gained, where undoing the defect shows a gain. If the B held all the change, its formal valence would be the charge plus 4. An atom's spin or share is that in its Voronoi cell.", "charges_tried": ["0", "−1"], "site": "4 of 6", "place_angstrom": [2.35, 10.9, 8.71], "bonds_of_the_Si_that_was_there_in_r2scan": "O at 1.60, O at 1.60, O at 1.67, O at 1.68 Å", "the_host_cells_atoms_by_number_of_bonds_in_r2scan": {"La": {"7": 9, "8": 11}, "O": {"2": 6, "3": 37, "4": 27}, "Si": {"4": 20}}, "structure_before_relaxing_made_from_the_r2scan_host": {"lattice_angstrom": [[11.594, 0.433, 0.045], [0.423, 11.785, 0.27], [0.039, 0.266, 11.547]], "positions_angstrom": {"La1": [11.69, 1.93, 10.13], "La2": [5.4, 6.69, 3.81], "La3": [5.54, 3.78, 9.03], "La4": [1.68, 7.11, 2.46], "La5": [2.42, 5.55, 10.55], "La6": [10.77, 10.12, 4.49], "La7": [8.14, 5.8, 6.64], "La8": [7.86, 1.91, 0.59], "La9": [6.94, 9.87, 1.71], "La10": [2.31, 8.51, 5.87], "La11": [8.22, 9.17, 9.61], "La12": [11.23, 7.42, 8.13], "La13": [4.3, 11.31, -0.35], "La14": [8.88, 5.69, 10.52], "La15": [5.72, 9.76, 6.34], "La16": [11.24, 1.86, 6.17], "La17": [9.52, 6.13, 2.95], "La18": [7.69, 0.69, 6.08], "La19": [2.5, 3.75, 3.77], "La20": [3.79, 1.37, 6.9], "O21": [11.83, 5.57, 4.06], "O22": [1.17, 5.06, 8.59], "O23": [5.04, 6.18, 0.65], "O24": [7.42, 1.89, 9.53], "O25": [5.51, 12.78, 9.32], "O26": [6.96, 2.61, 4.5], "O27": [6.04, 2.8, 6.89], "O28": [5.96, 5.86, 8.06], "O29": [0.39, 9.15, 11.38], "O30": [3.55, 8.46, 3.29], "O31": [6.94, 7.68, 5.48], "O32": [5.33, 1.5, 0.43], "O33": [8.02, 8.3, 3.1], "O34": [1.81, 0.94, 11.66], "O35": [9.4, 1.95, 4.73], "O36": [0.67, 3.67, 10.91], "O37": [2.05, 1.39, 5.09], "O38": [5.17, 3.83, 1.8], "O39": [0.91, 8.43, 4.11], "O40": [6.08, 4.99, 5.26], "O41": [8.93, 7.01, 8.53], "O42": [1.37, 4.0, 6.07], "O43": [10.89, 7.77, 1.8], "O44": [10.59, 5.49, 6.58], "O45": [0.71, 11.15, 8.43], "O46": [10.34, 11.55, 6.72], "O47": [8.82, 4.54, 4.57], "O48": [3.11, 2.29, 1.72], "O49": [8.54, 3.02, 2.39], "O50": [0.53, 2.5, 1.81], "O51": [6.31, 8.57, 8.31], "O52": [4.29, 7.69, 7.0], "O53": [1.46, 4.9, 1.29], "O54": [5.73, 9.53, 3.85], "O55": [9.49, 2.04, 7.83], "O56": [4.49, 10.74, 1.95], "O57": [4.0, 3.8, 10.99], "O58": [3.32, 5.77, 3.69], "O59": [3.26, 3.56, 8.01], "O60": [9.45, 9.68, 0.51], "O61": [6.91, 4.52, 11.41], "O62": [11.02, 10.83, 2.35], "O63": [8.01, 4.22, 8.55], "O64": [0.96, 11.17, 5.2], "O65": [8.16, 10.04, 5.28], "O66": [7.0, 11.34, 10.95], "O67": [2.44, 0.51, 9.03], "O68": [9.53, 3.19, 10.31], "O69": [7.12, 7.39, 10.9], "O70": [3.52, 10.73, 4.56], "O71": [10.12, 7.74, 10.82], "O72": [5.87, 11.94, 6.24], "O73": [5.31, 8.88, 0.04], "O74": [7.66, 11.35, 8.43], "O75": [1.63, 0.33, 2.7], "O76": [1.45, 7.59, 9.46], "O77": [4.32, 2.97, 4.97], "O78": [2.56, 7.76, 11.76], "O79": [3.18, 10.48, 7.41], "O80": [0.26, 9.03, 6.87], "O81": [9.88, 0.77, 11.46], "O82": [1.09, 6.57, 6.18], "O83": [2.54, 9.91, 10.04], "O84": [10.27, 9.83, 8.85], "O85": [8.49, 11.58, 1.96], "O86": [7.05, 5.7, 2.22], "O87": [4.61, 7.21, 9.77], "O88": [10.37, 4.9, 1.03], "O89": [0.79, 2.45, 7.99], "O90": [9.53, 7.72, 5.08], "Si91": [0.27, 3.86, 0.87], "Si92": [10.62, 8.49, 0.39], "Si93": [7.01, 12.23, 9.6], "Si94": [9.93, 11.14, 1.26], "Si95": [1.67, 3.8, 7.73], "Si96": [8.14, 8.49, 4.73], "Si97": [11.13, 10.62, 7.77], "Si98": [1.75, 8.6, 10.66], "Si99": [4.25, 9.9, 3.3], "Si100": [8.48, 3.08, 3.99], "Si101": [5.8, 3.42, 5.39], "Si102": [5.27, 7.3, 8.23], "Si103": [6.13, 5.0, 1.11], "Si104": [5.52, 7.63, 11.11], "Si105": [1.83, 0.02, 4.26], "Si106": [8.7, 2.83, 8.96], "Si107": [11.91, 5.7, 5.68], "Si108": [1.73, 1.4, 1.53], "Si109": [4.41, 2.76, 0.8], "B110": [2.35, 10.9, 8.71]}}, "gap_in_hse06_ev": 5.71, "gap_in_r2scan_ev": 4.49, "levels": [{"charges": "0/−1", "above_valence_edge_in_hse06_ev": 1.5, "below_conduction_edge_in_hse06_ev": 4.21, "above_valence_edge_in_r2scan_ev": 0.71, "notes_on_hse06": ["Here a carrier lies mainly on the film's atoms beyond the defect's first neighbours at charge 0, in a trap that the film has anyway or that the defect made."]}], "states_in_hse06": [{"charge": "0", "unpaired_electrons": 1, "carriers": "some trapped elsewhere in the film", "lowest_of_the_charges_tried_at_fermi_levels": "below 1.50 eV", "formation_energy_in_r2scan_ev": 2.84, "bonds_of_the_added_B": "O at 1.35, O at 1.35, O at 1.44 Å", "atoms_with_most_spin": [{"atom": "O39", "spin": 0.84, "from_the_added_atom_angstrom": 5.5, "bonds": "La at 2.42, La at 2.44, La at 2.45 Å"}, {"atom": "O82", "spin": 0.1, "from_the_added_atom_angstrom": 5.4, "bonds": "Si at 1.61, La at 2.32, La at 2.50 Å"}], "other_minima": [{"uncorrected_energy_over_this_in_hse06_ev": 0.19, "unpaired_electrons": 1}, {"uncorrected_energy_over_this_in_hse06_ev": 0.76, "unpaired_electrons": 1, "carriers": "on or beside the defect"}, {"uncorrected_energy_over_this_in_hse06_ev": 1.14, "unpaired_electrons": 1, "carriers": "on or beside the defect"}], "unpaired_electrons_tried_in_either_method": [1], "starts": {"HSE06": 4, "r²SCAN": 11}, "largest_force_ev_per_angstrom": 0.025, "relaxed_positions_of_atoms_that_moved_over_0.15_angstrom": {"La1": [11.8, 1.73, 10.06], "La2": [5.59, 6.52, 3.7], "La4": [1.78, 7.17, 2.27], "La10": [2.3, 8.64, 6.48], "La13": [4.34, 11.34, -0.19], "La15": [5.73, 9.67, 6.19], "La16": [11.16, 1.74, 6.24], "O22": [1.03, 5.12, 8.56], "O29": [0.5, 9.11, 11.15], "O30": [2.87, 9.18, 2.4], "O31": [7.08, 7.59, 5.45], "O33": [7.8, 8.07, 2.98], "O39": [1.25, 8.38, 4.32], "O42": [1.36, 4.16, 6.07], "O43": [11.03, 7.74, 1.65], "O44": [10.54, 5.66, 6.5], "O45": [0.2, 11.52, 8.37], "O46": [10.07, 11.43, 6.56], "O54": [5.16, 8.94, 3.82], "O55": [9.18, 2.1, 7.58], "O56": [4.84, 10.93, 2.19], "O58": [3.39, 5.88, 3.5], "O60": [9.58, 9.63, 0.43], "O62": [11.03, 10.66, 2.41], "O65": [7.95, 10.02, 4.87], "O68": [9.61, 3.06, 10.16], "O71": [10.25, 7.68, 10.69], "O73": [5.43, 8.86, 0.18], "O76": [1.64, 7.81, 9.05], "O78": [2.52, 7.6, 11.48], "O79": [3.31, 10.52, 7.7], "O80": [0.12, 9.16, 6.93], "O81": [10.04, 0.72, 11.53], "O82": [1.0, 6.75, 6.11], "O83": [2.77, 9.96, 10.05], "O84": [10.1, 9.83, 8.82], "O86": [7.24, 5.57, 2.12], "O87": [4.72, 7.29, 9.82], "O90": [9.65, 7.92, 4.77], "Si92": [10.76, 8.46, 0.24], "Si96": [8.14, 8.44, 4.55], "Si97": [10.91, 10.75, 7.79], "Si98": [1.88, 8.62, 10.42], "Si99": [4.02, 9.93, 3.17], "B110": [2.91, 10.87, 8.95]}}, {"charge": "−1", "unpaired_electrons": 0, "lowest_of_the_charges_tried_at_fermi_levels": "above 1.50 eV", "formation_energy_in_r2scan_ev": 3.55, "correction_included_in_hse06_ev": 0.21, "bonds_of_the_added_B": "O at 1.35, O at 1.36, O at 1.44 Å", "other_minima": [{"uncorrected_energy_over_this_in_hse06_ev": 0.3, "unpaired_electrons": 0}], "unpaired_electrons_tried_in_either_method": [0], "starts": {"HSE06": 3, "r²SCAN": 10}, "largest_force_ev_per_angstrom": 0.028, "relaxed_positions_of_atoms_that_moved_over_0.15_angstrom": {"La1": [11.79, 1.72, 10.06], "La2": [5.59, 6.51, 3.72], "La4": [1.79, 7.38, 2.32], "La6": [10.91, 10.04, 4.49], "La10": [2.28, 8.54, 6.21], "La13": [4.3, 11.26, -0.16], "La15": [5.63, 9.67, 6.18], "La16": [11.16, 1.73, 6.24], "La19": [2.47, 3.96, 3.76], "La20": [3.7, 1.28, 7.01], "O22": [1.0, 5.04, 8.6], "O23": [5.18, 6.21, 0.71], "O27": [5.88, 2.74, 6.92], "O29": [0.51, 9.1, 11.21], "O30": [3.0, 9.38, 2.09], "O33": [7.84, 8.11, 3.04], "O39": [1.22, 8.5, 4.21], "O45": [0.18, 11.52, 8.38], "O46": [10.1, 11.39, 6.53], "O48": [3.14, 2.44, 1.75], "O49": [8.43, 2.89, 2.4], "O54": [5.06, 8.88, 3.8], "O55": [9.15, 2.07, 7.58], "O56": [5.02, 10.99, 2.24], "O58": [3.36, 5.97, 3.55], "O60": [9.57, 9.64, 0.42], "O62": [11.09, 10.69, 2.33], "O65": [7.85, 10.04, 4.95], "O67": [2.44, 0.3, 9.07], "O68": [9.59, 3.07, 10.14], "O71": [10.24, 7.67, 10.73], "O72": [5.76, 11.85, 6.28], "O75": [1.75, 0.46, 2.74], "O76": [1.58, 7.64, 9.21], "O78": [2.58, 7.62, 11.55], "O79": [3.28, 10.47, 7.65], "O80": [0.22, 9.15, 6.95], "O83": [2.77, 9.88, 10.0], "O84": [10.12, 9.8, 8.78], "O86": [7.26, 5.6, 2.12], "O90": [9.59, 7.92, 4.9], "Si92": [10.74, 8.46, 0.28], "Si97": [10.95, 10.73, 7.77], "Si98": [1.89, 8.58, 10.47], "Si99": [4.06, 9.98, 3.09], "B110": [2.9, 10.8, 8.9]}}]}